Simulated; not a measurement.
{"formula": "Cs2Y2ZrS6", "space_group": "C2/m", "property": "refractive index and optical absorption", "method": {"name": "r²SCAN+rVV10 by independent particles, moved to HSE06's gap, without excitons, local fields, phonons or spin–orbit coupling", "program": "dft", "known_error": "In our tests on 54 crystals with direct gaps over 1.2 eV, it missed the refractive index measured below the gap by 3% on average, while Abbe numbers were about a quarter too high, and absorption near the edge was often only half the measured."}, "notes": ["The onsets share the error of HSE06's gap. In our tests on 150 semiconductors to which it gave 1 to 4 eV, HSE06 missed the measured gap by 0.3 eV on average, and was up to about 1 eV too narrow in ionic ones.", "Coordinates of k are in the reciprocal axes of the conventional cell.", "The remaining notes are on the crystal's structure and ground state.", "The gap in r²SCAN+rVV10 is typically 20 to 30% too narrow, by our tests."], "structure": {"cell": {"a": 6.801, "b": 11.728, "c": 8.485, "beta": 105.97}, "sites": [["Cs", "4g", 0, 0.1694, 0], ["Y", "4h", 0, 0.3333, 0.5], ["Zr", "2c", 0, 0, 0.5], ["S", "4i", 0.2556, 0, 0.3226], ["S", "8j", 0.2203, 0.1583, 0.6784]], "relaxed_in": "r²SCAN+rVV10", "starting_structure": "a calculated one from the Alexandria database"}, "values": {"refractive_index_at_long_wavelengths": 2.22, "electronic_permittivity": 4.91, "refractive_index_at_589_nm": 2.35, "refractive_index_at_589_nm_by_polarisation": {"perpendicular to the ab plane": 2.24, "along a": 2.4, "along b": 2.41}, "birefringence_at_long_wavelengths": 0.122, "birefringence_at_589_nm": 0.168, "abbe_number": 11, "onset_of_direct_absorption_at_1_per_μm_eV": 3.47, "onset_above_band_gap_eV": 0.65, "onset_of_direct_absorption_at_10_per_μm_eV": 3.61, "direct_absorption_at_589_nm_per_μm": 0, "efficiency_of_an_ideal_solar_cell_0.5_μm_thick_by_direct_absorption_percent": 1.3}, "ground_state": {"method": "r²SCAN+rVV10", "program": "dft", "energy_above_hull_meV_per_atom": 0, "magnetic_order": "none"}, "notes_on_the_results": {"notes": ["Every transition is moved up by 0.63 eV, which makes the least direct gap 3.15 eV, as in HSE06. The band gap in HSE06 is 2.83 eV, and without phonons nothing is absorbed between the two.", "The transition across r²SCAN+rVV10's least direct gap, at the zone-boundary point k = (0, 1, 0), is forbidden or nearly so: its Kane energy 2|p|²/m is under 0.01 eV. The first transition at that point whose mean Kane energy is 1 eV or more lies 0.47 eV higher.", "Direct absorption that is under 1 per μm, but can still matter in a thick piece, begins at the least direct gap of 3.15 eV.", "The polarisations' onsets lie close together: their spread, from where one reaches 1 per μm to where all do, is 0.03 eV.", "Up to 10 eV, the mean ε₂, smoothed by 0.1 eV, has peaks of 8.4 at 3.9 eV, 4.5 at 5.0 eV and 6.9 at 6.7 eV.", "Sunlight (AM1.5G) offers 2.9 mA/cm² above the band gap of 2.83 eV, of which a film 500 nm thick on a mirror, with no reflection at its front, absorbs 0.6 by direct transitions. With only the radiative loss of a perfect absorber with that gap, a film's efficiency would be 1.3%. With so indirect a gap a real film also absorbs with a phonon's help, as silicon does, and could be far more efficient."]}, "run_times": {"this_property": ["HSE06 single point with band energies (11 atoms, 30 k-points, bands at 4 k-points): 18 s on 16 vCPUs (AMD EPYC).", "r²SCAN+rVV10 single point with independent-particle optics (11 atoms, 48 k-points, 117 bands, k·p interpolation between the k-points): 37 s on 4 vCPUs (AMD EPYC).", "r²SCAN+rVV10 single point with independent-particle optics (11 atoms, 48 k-points, 1 k-point for the optics, 40 empty bands): 21 s on 4 vCPUs (AMD EPYC).", "Together these used 8.7 vCPU-minutes."]}}